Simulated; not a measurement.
{"step": "cyclo[C(C(CH)(CH2))CH(O)CHC(C)CHCH]* + O* → cyclo[C(C(C)(CH2))CH(O)CHC(C)CHCH]* + OH*", "face": "Ru(0001)", "about": "Part of a network of reactions for the thermal atomic layer deposition of Ru on itself. The slab was cut from the crystal at rev-vdW-DF2's lattice (a = 2.711, c = 4.276 Å), and is 6.4 Å thick, with its lowest 50% of atoms held. In rev-vdW-DF2's tests of this slab with Cl, CO and an adatom, a finer k-mesh than the energies' moved an energy of adsorption by up to 0.01 eV (0.5%), a wider cell (where the site was the same) by 0.01 eV (0.6%), and more held layers by 0.07 eV (3.3%), where the percentages are of those energies' mean size.", "method": "Plane-wave PAW DFT in our DFT code. rev-vdW-DF2 made the structures and vibrations, from starts that learned potentials proposed, and r²SCAN+rVV10, optB88-vdW and RPBE are single points on those structures. optB88-vdW is close kin to rev-vdW-DF2, so their agreement shows little, and RPBE has no dispersion, so it binds large fragments too weakly. A star marks what is adsorbed. Each fragment is alone in its cell on a clean face, where a film that grows is crowded and rough. Energies are electronic, with no zero-point energy unless they say so. The slab is Ru100, with its lowest 50 atoms held, in a cell of 1.59 nm² by 22.5 Å, with a dipole correction. Its k-mesh is 2×2 shifted for structures and 3×3 shifted for energies, which are extrapolated from a Gaussian smearing of 0.2 eV. Each energy had a search for lower electronic states. rev-vdW-DF2's also tested for a magnet, and the other methods have spin only where it found one. Wavenumbers are with the slab held still, so by the reduced mass the stretch of a bond to one of its atoms is too low, by up to about half where that atom is much the lighter. Reactants and products are each at their lowest found, and apart, from runs that aren't among those timed here. Atoms count as bonded within 1.22 times the sum of their covalent radii plus 0.1 Å, and hollows of different stacking aren't told apart.", "search": "The learned potential PET-MAD began 18 scans and 40 guesses with the bonds half made, and refined the lowest, which it also tried at 24 other places. Another learned potential climbed from 32 copies of the lowest tops. DFT tried 1 of the lowest paths, and a lower one may exist. Moves between sites and conformers are taken to be faster than the step. One calculator jumped between all these structures, which is the likely cause of any warning on its trajectory's energy.", "known_errors": ["Against 15 barriers of small molecules on Ru, Rh, Ir and NiAl, derived from measurements (three are those of functionals that match molecular beams, one of them RPBE), the mean absolute error was 0.41 eV (46% of the mean size) in rev-vdW-DF2, 0.50 (55%) in r²SCAN+rVV10, 0.35 (39%) in optB88-vdW and 0.16 (18%) in RPBE. On average rev-vdW-DF2 put the 7 from the gas 0.56 eV (77%) too low, the 5 splittings on the surface 0.29 eV (31%) too low and the 3 recombinations 0.28 eV (22%) too high. In rev-vdW-DF2, 29 differences between them of over 0.2 eV (0.87 on average) were 58% off, and 86% had the right sign. So rev-vdW-DF2 missed our pass mark (0.2 eV and 25%, with differences under 50% off and 85% right in sign). RPBE met it. Trends between faces are barely tested. No measured case had a halogen, a precursor or a large ligand, or was on Mo or a silicide.", "A random 162 steps were searched again on PET-MAD alone, about three times as hard and from another seed. In rev-vdW-DF2 its top was over 0.1 eV lower (about 14% of a typical barrier) in 24, and that much higher in 11. Only 10 of the lower ones were converged saddles that lead to the products, and those were at most 0.5 eV lower.", "As a test of the program alone, VASP made r²SCAN+rVV10 single points on the same structures for 1099 steps of smaller fragments without spin. Its barriers differed from our DFT code's by a mean 0.004 eV (0.6% of their mean size), and by at most 0.03."], "outcome": "The top is a saddle that was converged on DFT's forces, with a negative curvature along its mode. DFT relaxations from its two sides gave the structures before and after it. Those could stop at 0.05 eV/Å, so either may be a shelf and no true minimum.", "top_above_the_reactants_eV": {"rev-vdW-DF2": 1.54, "r²SCAN+rVV10": 1.62, "optB88-vdW": 1.59, "RPBE": 1.61, "range": "0.08 eV, 5% of their mean size (0.08 eV without RPBE)"}, "reaction_energy_eV": {"rev-vdW-DF2": 0.47, "r²SCAN+rVV10": 0.46, "optB88-vdW": 0.49, "RPBE": 0.5, "range": "0.04 eV, 8% of their mean size (0.03 eV without RPBE)", "signs": "agree"}, "rates": {"about": "By transition-state theory, at kT/h over the highest in free energy of the top and the two sides, with no tunnelling, diffusion or count of equivalent paths. Where two fragments meet, a constant is per site, and is to be multiplied by both coverages. The adsorbate's atoms vibrate harmonically on a rigid slab, with imaginary modes and those under 50 cm⁻¹ raised to that, which understates the entropy of what is loosely bound.", "°C": [200, 300, 400], "forward": {"rev-vdW-DF2_zero_point_change_to_the_top_eV": -0.13, "rev-vdW-DF2_prefactor_over_the_top_at_300_°C_per_s": "8.0e+12", "log10_rate_constant_per_s": {"rev-vdW-DF2": [-2.2, 0.5, 2.4], "r²SCAN+rVV10": [-3.0, -0.2, 1.8], "optB88-vdW": [-2.7, 0.0, 2.0], "RPBE": [-2.9, -0.1, 1.9], "range": [0.8, 0.7, 0.6], "range_without_RPBE": [0.8, 0.7, 0.6]}}, "backward": {"rev-vdW-DF2_zero_point_change_to_the_top_eV": -0.14, "rev-vdW-DF2_prefactor_over_the_top_at_300_°C_per_s": "4.7e+12", "log10_rate_constant_per_s": {"rev-vdW-DF2": [2.7, 4.5, 5.7], "r²SCAN+rVV10": [1.8, 3.7, 5.1], "optB88-vdW": [2.4, 4.2, 5.5], "RPBE": [2.3, 4.1, 5.4], "range": [0.9, 0.8, 0.6], "range_without_RPBE": [0.9, 0.8, 0.6]}}}, "in_rev-vdW-DF2": {"apart": {"cyclo[C(C(CH)(CH2))CH(O)CHC(C)CHCH]*": "C to 3 Ru; C to 1 Ru (×7); C to 2 Ru; O to 1 Ru", "O*": "O to 3 Ru", "cyclo[C(C(C)(CH2))CH(O)CHC(C)CHCH]*": "C to 3 Ru (×2); C to 1 Ru (×7); O to 1 Ru", "OH*": "O to 3 Ru"}, "along_the_path": {"before": {"eV_against_the_top_on_the_structures_mesh": -1.27, "parting_C9–H10_Å": 1.1, "forming_H10–O19_Å": 2.36, "bonded": "C to 3 Ru; C to 1 Ru (×6); C to 2 Ru; O to 1 Ru; O to 3 Ru"}, "top": {"eV_against_the_top_on_the_structures_mesh": 0.0, "parting_C9–H10_Å": 1.47, "forming_H10–O19_Å": 1.24, "bonded": "C to 3 Ru (×2); C to 1 Ru (×7); O to 1 Ru; O to 3 Ru"}, "after": {"eV_against_the_top_on_the_structures_mesh": -0.78, "parting_C9–H10_Å": 3.19, "forming_H10–O19_Å": 0.97, "bonded": "C to 3 Ru (×2); C to 1 Ru (×7); O to 1 Ru; O to 3 Ru"}}, "at_the_top": {"bonds_to_the_slab_Å": {"C1–Ru(s)": [1.97, 1.97, 2.2], "C2–Ru(s)": [2.19], "C3–Ru(s)": [2.33], "C5–Ru(s)": [2.4], "C7–Ru(s)": [2.21], "C8–Ru(s)": [2.22], "C9–Ru(s)": [1.97, 2.15, 2.25], "C11–Ru(s)": [2.22], "O16–Ru(s)": [2.0], "C17–Ru(s)": [2.25], "O19–Ru(s)": [2.04, 2.16, 2.19]}, "own_bonds_Å": {"C1–C2": 1.43, "C2–C3": 1.48, "C3–C5": 1.41, "C5–C7": 1.48, "C7–C8": 1.44, "C8–C9": 1.46, "C8–C11": 1.47, "C7–C14": 1.53, "C14–O16": 1.41, "C2–C17": 1.42, "C14–C17": 1.5, "H10–O19": 1.24}, "bader_charge_e": -2.37, "bader_charges_e": {"C1": -0.49, "C2": -0.06, "C3": -0.1, "C5": -0.09, "C7": -0.1, "C8": -0.05, "C9": -0.59, "C11": -0.16, "C14": 0.56, "O16": -0.96, "C17": -0.11, "O19": -0.94}, "work_function_eV": {"clean": 5.29, "with_it": 4.77}, "d_band_centre_of_the_bonded_atoms_when_clean_eV": -1.46, "largest_move_of_a_slab_atom_Å": 0.19, "wavenumbers_cm-1": "1597i 150 161 204 270 271 285 302 318 349 363 373 395 426 434 440 453 482 499 548 594 605 610 633 643 665 728 739 778 825 843 858 917 927 977 981 1004 1052 1080 1161 1189 1226 1241 1254 1255 1325 1339 1363 1385 1393 1427 2820 2981 2998 3063 3072 3084", "structure_Å": "C1 0.00 0.00 1.22; C2 1.13 -0.25 2.07; C3 2.12 0.82 2.29; H4 1.79 1.77 2.71; C5 3.47 0.43 2.34; H6 4.21 1.12 2.74; C7 3.85 -1.00 2.24; C8 5.24 -1.32 2.06; C9 6.00 -0.29 1.37; H10 6.60 0.98 1.80; C11 5.83 -2.66 2.19; H12 5.23 -3.39 2.74; H13 6.88 -2.63 2.51; C14 2.84 -2.07 2.65; H15 2.90 -2.23 3.75; O16 3.05 -3.33 2.04; C17 1.47 -1.62 2.24; H18 0.66 -2.34 2.41; O19 7.16 2.04 1.45; Ru(s) -1.21 -1.02 0.05; Ru(s) 1.58 -1.02 0.07; Ru(s) 0.21 1.54 0.02; Ru(s) 2.97 1.35 0.19; Ru(s) 4.30 -1.01 0.07; Ru(s) 7.19 -1.05 0.00; Ru(s) 5.65 1.38 0.07; Ru(s) 5.72 -3.33 0.07; Ru(s) 2.98 -3.36 0.05; Ru(s) 7.04 3.72 0.06; Ru(s) 8.48 1.36 0.04"}}, "notes": ["Whatever has over nine atoms other than H is in a wider cell than the rest. Each energy is taken against its own cell's clean slab."], "run_times": ["a search for a fragment's poses with the learned potential PET-MAD (118 atoms): 1,109 s on 16 vCPUs (AMD EPYC).", "a search for a step's saddles with the learned potential PET-MAD (119 atoms): 2,643 s on 16 vCPUs (AMD EPYC).", "rev-vdW-DF2 search for a saddle and its ends in our DFT code, with the learned potential PET-MAD choosing the steps (119 atoms): 1,354 s on 16 vCPUs (AMD EPYC).", "rev-vdW-DF2 relaxation of a slab in our DFT code (100 atoms): 82 s on 16 vCPUs (AMD EPYC).", "rev-vdW-DF2 single point on a slab in our DFT code, with a search for lower electronic states, 3 runs (100 to 119 atoms): 38 to 1,132 s each on 16 vCPUs (AMD EPYC).", "r²SCAN+rVV10 single point on a slab in our DFT code, with a search for lower electronic states, 2 runs (100 to 119 atoms): 295 to 392 s each on 16 vCPUs (AMD EPYC).", "optB88-vdW single point on a slab in our DFT code, with a search for lower electronic states, 2 runs (100 to 119 atoms): 97 to 151 s each on 16 vCPUs (AMD EPYC).", "RPBE single point on a slab in our DFT code, with a search for lower electronic states, 2 runs (100 to 119 atoms): 71 to 100 s each on 16 vCPUs (AMD EPYC).", "searches for saddles and their ends with a learned potential, and not DFT (119 atoms): 11 s on one shared H100.", "rev-vdW-DF2 force constants of an adsorbate by finite differences in our DFT code, 4 runs (119 atoms): 1,054 to 1,415 s each on 16 vCPUs (AMD EPYC)."]}